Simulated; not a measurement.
{"formula": "K2Ti6O13", "space_group": "C2/m", "property": "orbital make-up of the electronic states", "method": {"name": "r²SCAN, with Löwdin's projections of the states", "program": "our DFT code", "known_error": "In our tests on 61 crystals, our DFT code and VASP agreed within 0.05 eV on a centre and 1 point on a share nine times in ten, but another choice of orbitals often changes a share by 10 to 60% of itself, and typically moves a centre by 0.1 eV, or by 0.3 for an early metal's d and 0.7 for a metal's p."}, "notes": ["Our DFT code projects the states on free atoms' orbitals, made orthogonal by Löwdin's method, and our own script averages over energy, so counts and shares are approximate.", "A shell's centre is the mean energy of the middle 80% of its filled states, over all its element's atoms, and its marks are the means around their 10% and 90% points. Its count includes its share of the bonds, so a formally empty shell has one too.", "What a shell has below the lowest energy that is counted, as in the 2s bands of N, O and F, is left out, so its count can be short.", "Energies are from the valence-band top, and states are counted down to −12 eV, or −17 for K 3p. A shell may have gaps between its marks, so its centre is a mean and needn't be a level. Weight in a distant band can pull a mark far out, and the centre too.", "The shares of the highest filled and the lowest empty state are means over any states that are degenerate with them. Those within 0.3 eV can differ, since a flatter band nearby can outweigh that state.", "The rest of the states lies in shells that aren't named, such as most elements' outer s, or in no orbital, as between the atoms. Most metals' empty p shells aren't projected on, so their neighbours' counts and shares take in part of that weight.", "The remaining notes are on the crystal's structure and ground state.", "In a wide-gap oxide of Ti, V, Nb, Ta, Mo or W, the gap in r²SCAN is typically 0 to 15% below the measured edge of absorption, by our tests."], "values": {"filled_shells": {"K 3p": {"electrons_per_atom": 6.0, "centre_eV": -11.04, "lower_mark_eV": -11.1, "upper_mark_eV": -10.9}, "Ti 3d": {"electrons_per_atom": 2.0, "centre_eV": -2.91, "lower_mark_eV": -4.2, "upper_mark_eV": -1.1}, "O 2p": {"electrons_per_atom": 4.9, "centre_eV": -2.1, "lower_mark_eV": -4.0, "upper_mark_eV": -0.5}}, "shares_within_0.3_eV_of_the_valence_band_top_percent": {"O 2p": 94, "Ti 3d": 5, "the rest": 1}, "shares_within_0.3_eV_of_the_conduction_band_bottom_percent": {"Ti 3d": 92, "O 2p": 6, "the rest": 2}, "shares_of_the_highest_filled_state_percent": {"O 2p": 93, "Ti 3d": 6, "the rest": 1}, "shares_of_the_lowest_empty_state_percent": {"Ti 3d": 97, "O 2p": 2}}, "structure": {"cell": {"a": 15.625, "b": 3.787, "c": 9.138, "beta": 99.81}, "sites": [["K", "4i", 0.4545, 0, 0.2448], ["Ti", "4i", 0.1146, 0, 0.0965], ["Ti", "4i", 0.1709, 0, 0.4376], ["Ti", "4i", 0.2319, 0, 0.7761], ["O", "2a", 0, 0, 0], ["O", "4i", 0.0779, 0, 0.2908], ["O", "4i", 0.1346, 0, 0.6159], ["O", "4i", 0.1669, 0, 0.9157], ["O", "4i", 0.2392, 0, 0.2406], ["O", "4i", 0.2965, 0, 0.5716], ["O", "4i", 0.3581, 0, 0.887]], "relaxed_in": "r²SCAN", "starting_structure": "a measured one from the Crystallography Open Database"}, "ground_state": {"method": "r²SCAN", "program": "our DFT code", "energy_above_hull_meV_per_atom": 0, "magnetic_order": "none"}, "notes_on_the_results": {"notes": ["The highest energy at which K 3p holds most of the states is −10.88 eV, and the next band begins 6.10 eV above that."]}, "run_times": {"this_property": ["Our DFT code, r²SCAN single point with density of states (21 atoms, 147 k-points, 1,350-point k-mesh for the density of states): 52 s on 16 vCPUs (AMD EPYC)."]}}